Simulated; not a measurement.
{"fragment": "HCN", "formula": "CHN", "face": "ZrSi₂(021)", "about": "Part of a network of reactions for the thermal atomic layer deposition of ZrSi2 on itself. The slab was cut from the crystal at rev-vdW-DF2's lattice (a = 3.698, b = 14.789, c = 3.674 Å), and is 8.9 Å thick, with its lowest 56% of atoms held and Si outermost. In rev-vdW-DF2 it had the lowest surface energy, by only 2.8%, of 36 endings of 9 low-index faces that aren't polar, each in its smallest cell, at chemical potentials midway between those of the film's equilibria with its two neighbouring solids. In rev-vdW-DF2's tests of this slab with Cl, CO and an adatom, a finer k-mesh than the energies' moved an energy of adsorption by up to 0.02 eV (1.3%), a wider cell (where the site was the same) by 0.03 eV (2.3%), and more held layers by 0.10 eV (7.1%), where the percentages are of those energies' mean size. By rev-vdW-DF2's static energies this ending would take up more Si even at the film's Si-poor limit, so a lone fragment here binds to a face that would probably be partly covered.", "method": "Plane-wave PAW DFT. rev-vdW-DF2 made the structures and vibrations, from starts that learned potentials proposed, and r²SCAN+rVV10, optB88-vdW and RPBE are single points on those structures. optB88-vdW is close kin to rev-vdW-DF2, so their agreement shows little, and RPBE has no dispersion, so it binds large fragments too weakly. A star marks what is adsorbed. Each fragment is alone in its cell on a clean face, where a film that grows is crowded and rough. Energies are electronic, with no zero-point energy unless they say so. The slab is Zr18Si36, with its lowest 30 atoms held, in a cell of 0.92 nm² by 25 Å, with a dipole correction. Its k-mesh is 2×2 shifted for structures and 3×3 for energies, which are extrapolated from a Gaussian smearing of 0.2 eV. Each energy had a search for lower electronic states. rev-vdW-DF2's also tested for a magnet, and the other methods have spin only where it found one. Free molecules and solids were relaxed in rev-vdW-DF2 too, in cells and meshes of their own, and each method has one cutoff for them and the slab. Atoms count as bonded within 1.22 times the sum of their covalent radii plus 0.1 Å, and hollows of different stacking aren't told apart. Wavenumbers are with the slab held still, so by the reduced mass the stretch of a bond to one of its atoms is too low, by up to about half where that atom is much the lighter.", "search": "The learned potential PET-MAD relaxed 40 starts, which were made by docking it at random sites. It then tried 16 changes to the lowest. Another learned potential relaxed 96 more starts. DFT relaxed 5 of the proposed structures.", "known_errors": ["Against 9 binding energies of H, O and small molecules on Ru, Rh and Ir, derived from measurements, the mean absolute error was 0.33 eV (29% of the mean size) in rev-vdW-DF2, 0.49 (43%) in r²SCAN+rVV10, 0.33 (29%) in optB88-vdW and 0.29 (25%) in RPBE. In rev-vdW-DF2, all of them were too strong. RPBE's error is mostly that of NH₃ and two alkanes, which it binds too weakly or not at all. In rev-vdW-DF2, 7 differences between them of over 0.2 eV (0.61 on average) were 25% off, and 100% had the right sign. So rev-vdW-DF2 missed our pass mark (0.2 eV and 25%, with differences under 50% off and 85% right in sign). Trends between faces are barely tested. No measured case had a halogen, a precursor or a large ligand, or was on Mo or a compound.", "A random 75 early fragments were searched again, about three times as hard and from another seed. In rev-vdW-DF2 that found a state over 0.1 eV lower (3% of a mean formation energy) in 6 of them, by at most 0.8 eV. The larger ones among them had had about 50 to 65 starts on PET-MAD, where later ones have 112."], "adsorption_energy_eV": {"reaction": "HCN(g) → HCN*", "rev-vdW-DF2": -1.81, "r²SCAN+rVV10": -1.93, "optB88-vdW": -1.79, "RPBE": -0.95, "range": "0.98 eV, 60% of their mean size (0.14 eV without RPBE)", "signs": "agree"}, "formation_energy_eV": {"reaction": "CH4(g) + NH3(g) → HCN* + 3 H2(g)", "rev-vdW-DF2": 1.4, "r²SCAN+rVV10": 1.65, "optB88-vdW": 1.3, "RPBE": 2.25, "range": "0.95 eV, 58% of their mean size (0.35 eV without RPBE)", "signs": "agree"}, "desorption": {"about": "Whole, by detailed balance with an ideal gas, assuming that every collision sticks with no barrier, on 15 sites a nm². It may react sooner. The adsorbate's atoms vibrate harmonically on a rigid slab, with imaginary modes and those under 50 cm⁻¹ raised to that, which understates the entropy of what is loosely bound.", "°C": [200, 300, 400], "rev-vdW-DF2_zero_point_change_on_adsorbing_eV": 0.07, "free_energy_of_adsorption_at_10_Pa_eV": {"rev-vdW-DF2": [-0.54, -0.28, -0.02], "r²SCAN+rVV10": [-0.66, -0.39, -0.13], "optB88-vdW": [-0.52, -0.26, 0.0], "RPBE": [0.32, 0.59, 0.85]}, "log10_rate_constant_per_s": {"rev-vdW-DF2": [-1.5, 1.7, 4.0], "r²SCAN+rVV10": [-2.8, 0.7, 3.1], "optB88-vdW": [-1.3, 1.9, 4.1], "RPBE": [7.6, 9.3, 10.4], "range": [10.4, 8.6, 7.3], "range_without_RPBE": [1.5, 1.2, 1.0]}}, "in_rev-vdW-DF2": {"bonded": "C to 1 Si and 1 Zr; N to 1 Si and 2 Zr", "bonds_to_the_slab_Å": {"C1–Si(s)": [1.86], "C1–Zr(s)": [2.44], "N3–Si(s)": [1.73], "N3–Zr(s)": [2.26, 2.48]}, "own_bonds_Å": {"C1–H2": 1.1, "C1–N3": 1.38}, "bader_charge_e": -2.13, "bader_charges_e": {"C1": -0.47, "H2": 0.06, "N3": -1.72}, "work_function_eV": {"clean": 4.95, "with_it": 4.62}, "d_band_centre_of_the_bonded_atoms_when_clean_eV": 1.29, "largest_move_of_a_slab_atom_Å": 0.35, "wavenumbers_cm-1": "263 321 355 566 603 630 1172 1217 2975", "poses_and_their_eV_above_it_on_the_structures_mesh": [["C to 1 Si and 1 Zr; N to 1 Si and 2 Zr", 0.0], ["C to 1 Si and 1 Zr; N to 1 Si and 2 Zr", 0.08], ["C to 1 Si and 1 Zr; N to 1 Si and 2 Zr", 0.11], ["C to 1 Si and 1 Zr; N to 1 Si and 1 Zr", 0.36]], "structure_Å": "C1 0.00 0.00 0.80; H2 -0.57 -0.37 1.66; N3 -0.42 1.11 0.11; Zr(s) -1.00 -0.88 -1.25; Si(s) 1.66 -0.56 0.20; Zr(s) 1.03 2.14 -1.29; Si(s) -1.90 1.89 -0.32"}, "run_times": ["a search for a fragment's poses with the learned potential PET-MAD (57 atoms): 157 s on 16 vCPUs (Intel Xeon).", "relaxations with a learned potential, and not DFT (57 atoms): 12 s on one shared H100.", "rev-vdW-DF2 relaxation of a slab, 6 runs (54 to 57 atoms): 18 to 191 s each on 16 vCPUs (AMD EPYC, Intel Xeon).", "rev-vdW-DF2 single point on a slab, with a search for lower electronic states, 3 runs (54 to 57 atoms): 11 to 296 s each on 16 vCPUs (AMD EPYC, Intel Xeon).", "r²SCAN+rVV10 single point on a slab, with a search for lower electronic states, 2 runs (54 to 57 atoms): 94 to 105 s each on 16 vCPUs (Intel Xeon).", "optB88-vdW single point on a slab, with a search for lower electronic states, 2 runs (54 to 57 atoms): 22 to 50 s each on 16 vCPUs (AMD EPYC, Intel Xeon).", "RPBE single point on a slab, with a search for lower electronic states, 2 runs (54 to 57 atoms): 16 to 21 s each on 16 vCPUs (AMD EPYC).", "rev-vdW-DF2 force constants of an adsorbate by finite differences in the DFT code (57 atoms): 136 s on 16 vCPUs (AMD EPYC)."]}